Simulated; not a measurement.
{"step": "SiHF2* → SiF2* + H*", "face": "tetragonal MoSi₂(110)", "about": "Part of a network of reactions for the thermal atomic layer deposition of MoSi2 on itself. The slab was cut from the crystal at rev-vdW-DF2's lattice (a = 3.215, c = 7.867 Å), and is 6.8 Å thick, with its lowest 50% of atoms held and Mo and Si outermost. In rev-vdW-DF2 its surface energy is 8% above that of the lowest face that was tried, (112), at chemical potentials midway between those of the film's equilibria with its two neighbouring solids. In rev-vdW-DF2's tests of this slab with Cl, CO and an adatom, a finer k-mesh than the energies' moved an energy of adsorption by up to 0.005 eV (0.2%), a wider cell (where the site was the same) by 0.007 eV (0.3%), and more held layers by 0.04 eV (2.1%), where the percentages are of those energies' mean size. The film is taken to be this form of the crystal, though it may grow in another, or be amorphous.", "method": "Plane-wave PAW DFT in our DFT code. rev-vdW-DF2 made the structures and vibrations, from starts that learned potentials proposed, and r²SCAN+rVV10, optB88-vdW and RPBE are single points on those structures. optB88-vdW is close kin to rev-vdW-DF2, so their agreement shows little, and RPBE has no dispersion, so it binds large fragments too weakly. A star marks what is adsorbed. Each fragment is alone in its cell on a clean face, where a film that grows is crowded and rough. Energies are electronic, with no zero-point energy unless they say so. The slab is Mo28Si56, with its lowest 42 atoms held, in a cell of 1.25 nm² by 22.5 Å, with a dipole correction. Its k-mesh is 2×2 shifted for structures and 3×3 for energies, which are extrapolated from a Gaussian smearing of 0.2 eV. Each energy had a search for lower electronic states. rev-vdW-DF2's also tested for a magnet, and the other methods have spin only where it found one. Wavenumbers are with the slab held still, so by the reduced mass the stretch of a bond to one of its atoms is too low, by up to about half where that atom is much the lighter. Reactants and products are each at their lowest found, and apart, from runs that aren't among those timed here. Atoms count as bonded within 1.22 times the sum of their covalent radii plus 0.1 Å, and hollows of different stacking aren't told apart.", "search": "The learned potential PET-MAD began 18 scans and 40 guesses with the bonds half made, and refined the lowest, which it also tried at 24 other places. Another learned potential climbed from 32 copies of the lowest tops. DFT tried 3 of the lowest paths, and a lower one may exist. Moves between sites and conformers are taken to be faster than the step. One calculator jumped between all these structures, which is the likely cause of any warning on its trajectory's energy.", "known_errors": ["Against 15 barriers of small molecules on Ru, Rh, Ir and NiAl, derived from measurements (three are those of functionals that match molecular beams, one of them RPBE), the mean absolute error was 0.41 eV (46% of the mean size) in rev-vdW-DF2, 0.50 (55%) in r²SCAN+rVV10, 0.35 (39%) in optB88-vdW and 0.16 (18%) in RPBE. On average rev-vdW-DF2 put the 7 from the gas 0.56 eV (77%) too low, the 5 splittings on the surface 0.29 eV (31%) too low and the 3 recombinations 0.28 eV (22%) too high. In rev-vdW-DF2, 29 differences between them of over 0.2 eV (0.87 on average) were 58% off, and 86% had the right sign. So rev-vdW-DF2 missed our pass mark (0.2 eV and 25%, with differences under 50% off and 85% right in sign). RPBE met it. Trends between faces are barely tested. No measured case had a halogen, a precursor or a large ligand, or was on Mo or a silicide.", "A random 162 steps were searched again on PET-MAD alone, about three times as hard and from another seed. In rev-vdW-DF2 its top was over 0.1 eV lower (about 14% of a typical barrier) in 24, and that much higher in 11. Only 10 of the lower ones were converged saddles that lead to the products, and those were at most 0.5 eV lower.", "As a test of the program alone, VASP made r²SCAN+rVV10 single points on the same structures for 1099 steps of smaller fragments without spin. Its barriers differed from our DFT code's by a mean 0.004 eV (0.6% of their mean size), and by at most 0.03."], "outcome": "The top is a saddle that was converged on DFT's forces, with a negative curvature along its mode. DFT relaxations from its two sides gave the structures before and after it. Those could stop at 0.05 eV/Å, so either may be a shelf and no true minimum. The saddle's mode hardly changes the reacting Si–H distance, so it's mainly another motion, such as a turn, a slide or an approach to the slab.", "top_above_the_reactants_eV": {"rev-vdW-DF2": 0.23, "r²SCAN+rVV10": 0.26, "optB88-vdW": 0.28, "RPBE": 0.23, "range": "0.05 eV, 20% of their mean size (0.05 eV without RPBE)"}, "reaction_energy_eV": {"rev-vdW-DF2": 0.03, "r²SCAN+rVV10": 0.15, "optB88-vdW": 0.02, "RPBE": 0.03, "range": "0.13 eV, of values near zero (0.13 eV without RPBE)", "signs": "too near zero to tell"}, "rates": {"about": "By transition-state theory, at kT/h over the highest in free energy of the top and the two sides, with no tunnelling, diffusion or count of equivalent paths. Where two fragments meet, a constant is per site, and is to be multiplied by both coverages. The adsorbate's atoms vibrate harmonically on a rigid slab, with imaginary modes and those under 50 cm⁻¹ raised to that, which understates the entropy of what is loosely bound.", "°C": [200, 300, 400], "forward": {"rev-vdW-DF2_zero_point_change_to_the_top_eV": -0.05, "rev-vdW-DF2_prefactor_over_the_top_at_300_°C_per_s": "6.0e+12", "log10_rate_constant_per_s": {"rev-vdW-DF2": [10.8, 11.2, 11.5], "r²SCAN+rVV10": [10.5, 11.0, 11.3], "optB88-vdW": [10.3, 10.8, 11.1], "RPBE": [10.8, 11.2, 11.4], "range": [0.5, 0.4, 0.4], "range_without_RPBE": [0.5, 0.4, 0.4]}}, "backward": {"rev-vdW-DF2_zero_point_change_to_the_top_eV": 0.01, "rev-vdW-DF2_prefactor_over_the_top_at_300_°C_per_s": "5.4e+11", "log10_rate_constant_per_s": {"rev-vdW-DF2": [9.5, 9.8, 10.1], "r²SCAN+rVV10": [10.4, 10.7, 10.8], "optB88-vdW": [8.8, 9.3, 9.6], "RPBE": [9.5, 9.9, 10.1], "range": [1.6, 1.4, 1.2], "range_without_RPBE": [1.6, 1.4, 1.2]}}}, "in_rev-vdW-DF2": {"apart": {"SiHF2*": "Si to 1 Mo and 2 Si; H to 1 Mo", "SiF2*": "Si to 1 Mo", "H*": "H to 1 Mo"}, "along_the_path": {"before": {"eV_against_the_top_on_the_structures_mesh": -0.25, "parting_Si2–H3_Å": 1.7, "bonded": "Si to 1 Mo and 2 Si; H to 1 Mo"}, "top": {"eV_against_the_top_on_the_structures_mesh": 0.0, "parting_Si2–H3_Å": 2.52, "bonded": "Si to 1 Mo and 2 Si; H to 1 Mo and 1 Si"}, "after": {"eV_against_the_top_on_the_structures_mesh": -0.02, "parting_Si2–H3_Å": 2.49, "bonded": "Si to 1 Mo and 2 Si; H to 1 Mo and 1 Si"}}, "at_the_top": {"bonds_to_the_slab_Å": {"Si2–Mo(s)": [2.38], "Si2–Si(s)": [2.67, 2.74], "H3–Mo(s)": [1.79], "H3–Si(s)": [1.89]}, "own_bonds_Å": {"F1–Si2": 1.61, "Si2–F4": 1.61}, "bader_charge_e": -0.48, "bader_charges_e": {"F1": -0.86, "Si2": 1.61, "H3": -0.37, "F4": -0.86}, "work_function_eV": {"clean": 4.45, "with_it": 4.85}, "d_band_centre_of_the_bonded_atoms_when_clean_eV": -0.11, "largest_move_of_a_slab_atom_Å": 0.09, "wavenumbers_cm-1": "9 59 74 172 187 219 371 441 501 815 827 1567", "structure_Å": "F1 0.00 0.00 3.02; Si2 -1.14 0.56 2.03; H3 -0.15 2.74 1.26; F4 -2.41 0.54 3.03; Si(s) 0.03 -0.84 -0.02; Si(s) -2.59 -0.34 -0.02; Mo(s) -0.83 1.71 -0.04; Si(s) 0.86 3.73 0.02"}}, "doubts": ["Some of these results are doubtful; see the notes after them."], "notes_on_the_results": {"doubts": ["On a rigid slab the saddle has no imaginary mode, so its lowest one is left out of the rates."]}, "run_times": ["a search for a fragment's poses with the learned potential PET-MAD (88 atoms): 593 s on 16 vCPUs (AMD EPYC).", "a search for a step's saddles with the learned potential PET-MAD (88 atoms): 1,068 s on 16 vCPUs (AMD EPYC).", "rev-vdW-DF2 search for a saddle and its ends in our DFT code, with the learned potential PET-MAD choosing the steps (88 atoms): 636 s on 16 vCPUs (AMD EPYC).", "rev-vdW-DF2 relaxation of a slab in our DFT code (84 atoms): 23 s on 16 vCPUs (AMD EPYC).", "rev-vdW-DF2 single point on a slab in our DFT code, with a search for lower electronic states, 3 runs (84 to 88 atoms): 35 to 430 s each on 16 vCPUs (AMD EPYC, Intel Xeon).", "r²SCAN+rVV10 single point on a slab in our DFT code, with a search for lower electronic states, 2 runs (84 to 88 atoms): 251 to 389 s each on 16 vCPUs (Intel Xeon).", "optB88-vdW single point on a slab in our DFT code, with a search for lower electronic states, 2 runs (84 to 88 atoms): 63 to 92 s each on 16 vCPUs (Intel Xeon).", "RPBE single point on a slab in our DFT code, with a search for lower electronic states, 2 runs (84 to 88 atoms): 101 to 115 s each on 16 vCPUs (Intel Xeon).", "searches for saddles and their ends with a learned potential, and not DFT (88 atoms): 9 s on one shared H100.", "rev-vdW-DF2 force constants of an adsorbate by finite differences in our DFT code (88 atoms): 419 s on 16 vCPUs (Intel Xeon)."]}